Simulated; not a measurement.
{"formula": "Ag2MnHCl6", "space_group": "Pnnm", "property": "Bader charges", "method": {"name": "r²SCAN+U (U = 1.7 eV on Mn), with Bader's analysis of the density", "program": "our DFT code", "known_error": "In our tests on over 100 crystals, our DFT code's and VASP's mean charges of an element differed by 0.01 e in the median, and by about 0.3 e at most, in perchlorates, where our DFT code's match a calculation with all the electrons."}, "notes": ["A Bader charge is not an oxidation state: in a salt it's usually smaller, and in an alloy it also counts how the atoms share the space.", "Our own script averages the atoms' charges, and gives any maximum of the density on a bond between two like atoms of a non-metal or metalloid to those atoms.", "The remaining notes are on the crystal's structure and ground state.", "In our tests on five chlorides and bromides, the gap in r²SCAN with a U was up to 1.5 eV too narrow.", "r²SCAN+U can choose the wrong magnetic order, or give one to a crystal that really has none."], "structure": {"cell": {"a": 5.789, "b": 6.819, "c": 11.043}, "sites": [["Ag", "4e", 0, 0, 0.1845], ["Mn", "2c", 0, 0.5, 0], ["H", "2d", 0, 0.5, 0.5], ["Cl", "4g", 0.2814, 0.1355, 0], ["Cl", "8h", 0.2194, 0.6493, 0.1494]], "relaxed_in": "r²SCAN+U (U = 1.7 eV on Mn)", "starting_structure": "a calculated one from the Alexandria database"}, "values": {"mean_charges_e": {"Ag": 0.69, "Mn": 1.55, "H": 0.43, "Cl": -0.56}, "mean_basin_volumes_Å3": {"Ag": 19.1, "Mn": 11.1, "H": 2.7, "Cl": 27.7}}, "ground_state": {"method": "r²SCAN+U", "program": "our DFT code", "energy_above_hull_meV_per_atom": 69, "magnetic_order": "ferromagnetic"}, "run_times": {"this_property": ["Our DFT code, r²SCAN+U single point with Bader charges (20 atoms, 144 k-points, spin-polarised): 81 s on 16 vCPUs (Intel Xeon)."]}}